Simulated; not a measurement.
{"formula": "CuSO4", "space_group": "Pnma", "property": "the electronic and static permittivities, Born charges and optical vibrations at Γ", "method": {"name": "the dielectric response, starting from the crystal as relaxed in B3LYP", "program": "our DFT code", "as_run": ["Our DFT code calculated the response to a field and the vibrations at Γ by perturbation theory in B3LYP, for the relaxed crystal, in its magnetic order. The force constants come from a coarser k-mesh than usual, on which soft polar vibrations come out too soft."], "in_general": "Perturbation theory gives the electronic permittivity and, except in most magnets, the Born charges. Where it can't take the ground state's functional, another stands in. Harmonic vibrations give the ions' part. Against measurements, r²SCAN's electronic permittivity was typically 5% off (HSE06's 2%), at worst 31% high or 66% low, and the top frequency 3%. Across 120 crystals, r²SCAN's static permittivity was typically 4% off below 20, and 21% above. Our DFT code gives the electrons' response and force constants. A repeat uses VASP. Our own scripts take slopes where runs give only forces or Berry phases, impose symmetry and sum rules, find the modes, and apply Gonze and Lee's formulas."}, "notes": ["Our DFT code calculated the response to a field and the vibrations at Γ by perturbation theory in B3LYP, for the relaxed crystal, in its magnetic order. The force constants come from a coarser k-mesh than usual, on which soft polar vibrations come out too soft."], "caution": "Some of these results are doubtful; see the notes after them.", "values": {"electronic_permittivity": null, "static_permittivity": null, "refractive_index": null, "birefringence": null, "lowest_optical_vibration_at_Γ_in_cm⁻¹": null, "highest_vibration_at_Γ_without_the_longitudinal_shift_in_cm⁻¹": null, "highest_vibration_at_Γ_with_the_longitudinal_shift_in_cm⁻¹": null}, "structure": {"cell": {"a": 8.442, "b": 6.834, "c": 4.99}, "sites": [["Cu", "4a", 0, 0, 0], ["S", "4c", 0.1847, 0.25, 0.4343], ["O", "4c", 0.1233, 0.25, 0.7053], ["O", "4c", 0.366, 0.25, 0.4374], ["O", "8d", 0.1391, 0.0708, 0.2894]], "relaxed_in": "B3LYP", "starting_structure": "a measured one from the Crystallography Open Database"}, "notes_on_the_results": {"notes": ["This tool's values are printed only as calculated, and are too unsure to count as results. It has a soft vibration that may be polar, which may need a finer k-mesh than is used for a cell of this size.", "Electronic permittivity ε∞, with the ions held: 3.11 along a, 3.13 along b and 2.97 along c, with a mean of 3.07. Well below the gap and above the vibrations, the mean gives a refractive index of 1.753, and the birefringence is 0.045.", "Born charges in e, as means over directions: Cu +2.38 (principal values +1.93, +2.45 and +2.77), S +4.14 (principal values +3.82, +3.96 and +4.63), O1 −1.54 (principal values −2.54, −1.14 and −0.95), O2 −1.76 (principal values −2.97, −1.46 and −0.84), O3 −1.61 (principal values −2.97, −0.98 and −0.88).", "Static permittivity, with the ions free and the cell held: 7.79 along a, 9.29 along b and 7.04 along c, with a mean of 8.04. Of the 4.97 that the ions add to the mean, 0.96 comes from the vibration at 55 cm⁻¹ (kinetic energy 85% Cu and 13% O), 0.53 from that at 131 cm⁻¹ (54% Cu and 37% O) and 0.46 from that at 125 cm⁻¹ (78% O and 19% Cu). The polar vibrations' mean frequency, weighted by what each adds and taken over inverse squares, is 105 cm⁻¹.", "Optical vibrations at Γ, without the longitudinal shift, run from 53 to 1203 cm⁻¹, and number 69. The lowest one's kinetic energy is 91% Cu, and the highest one's 55% O and 45% S. With the field that a long polar wave brings, the highest frequency in any direction is 1296 cm⁻¹."], "on_the_method": {"caveats": ["This tool's values are printed only as calculated, and are too unsure to count as results. It has a soft vibration that may be polar, which may need a finer k-mesh than is used for a cell of this size."]}}, "run_times": {"this_calculation": ["Our DFT code, B3LYP DFPT Γ-point phonons with their ground state (24 atoms, 18 k-points, spin-polarised): 57 min on 32 vCPUs (Intel Xeon).", "Our DFT code, B3LYP single point (24 atoms, 36 k-points, spin-polarised): 6.2 min on 16 vCPUs (AMD EPYC).", "Our DFT code, B3LYP DFPT permittivity and Born charges with their ground state (24 atoms, 36 k-points, spin-polarised): 20 min on 32 vCPUs (Intel Xeon).", "Together these used 43 vCPU-hours."]}}